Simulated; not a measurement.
{"formula": "Lu2Si2O7", "space_group": "C2/m", "property": "orbital make-up of the electronic states", "method": {"name": "r²SCAN, with Löwdin's projections of the states", "program": "our DFT code", "known_error": "In our tests on 61 crystals, our DFT code and VASP agreed within 0.05 eV on a centre and 1 point on a share nine times in ten, but another choice of orbitals often changes a share by 10 to 60% of itself, and typically moves a centre by 0.1 eV, or by 0.3 for an early metal's d and 0.7 for a metal's p."}, "notes": ["Our DFT code projects the states on free atoms' orbitals, made orthogonal by Löwdin's method, and our own script averages over energy, so counts and shares are approximate.", "A shell's centre is the mean energy of the middle 80% of its filled states, over all its element's atoms, and its marks are the means around their 10% and 90% points. Its count includes its share of the bonds, so a formally empty shell has one too.", "What a shell has below the lowest energy that is counted, as in the 2s bands of N, O and F, is left out, so its count can be short.", "Energies are from the valence-band top, and states are counted down to −12 eV. A shell may have gaps between its marks, so its centre is a mean and needn't be a level. Weight in a distant band can pull a mark far out, and the centre too.", "The shares of the highest filled and the lowest empty state are means over any states that are degenerate with them. Those within 0.3 eV can differ, since a flatter band nearby can outweigh that state.", "The d shell of Lu is wide enough to take in part of the neighbours' states, so its weight in the filled states can be too high.", "r²SCAN puts Lu's filled 4f levels too high, so their centre is too shallow, and their share of the highest filled states can be too high.", "These states are calculated without spin–orbit coupling, which would split Lu 4f.", "The remaining notes are on the crystal's structure and ground state.", "The gap in r²SCAN is typically 20 to 30% too narrow, by our tests."], "caution": "Some of these results are doubtful; see the notes after them.", "structure": {"cell": {"a": 6.758, "b": 8.83, "c": 4.727, "beta": 102.08}, "sites": [["Lu", "4g", 0, 0.3075, 0], ["Si", "4i", 0.22, 0, 0.4114], ["O", "2c", 0, 0, 0.5], ["O", "4i", 0.3846, 0, 0.7154], ["O", "8j", 0.2362, 0.1516, 0.2197]], "relaxed_in": "r²SCAN", "starting_structure": "a measured one from the Crystallography Open Database"}, "values": {"filled_shells": {"Lu 5d": {"electrons_per_atom": 1.1, "centre_eV": -2.89, "lower_mark_eV": -5.0, "upper_mark_eV": -0.9}, "Lu 4f": {"electrons_per_atom": 14.0, "centre_eV": -1.47, "lower_mark_eV": -2.0, "upper_mark_eV": -1.0}, "Si 3p": {"electrons_per_atom": 0.9, "centre_eV": -4.12, "lower_mark_eV": -6.0, "upper_mark_eV": -2.2}, "O 2p": {"electrons_per_atom": 5.1, "centre_eV": -2.4, "lower_mark_eV": -5.2, "upper_mark_eV": -0.4}}, "shares_within_0.3_eV_of_the_valence_band_top_percent": {"O 2p": 86, "Lu 4f": 11, "Lu 5d": 1, "the rest": 1}, "shares_within_0.3_eV_of_the_conduction_band_bottom_percent": {"Lu 5d": 13, "Si 3p": 4, "O 2p": 3, "the rest": 79}, "shares_of_the_highest_filled_state_percent": {"O 2p": 90, "Lu 4f": 8, "the rest": 1}, "shares_of_the_lowest_empty_state_percent": {"Lu 5d": 11, "Si 3p": 4, "O 2p": 1, "the rest": 84}}, "ground_state": {"method": "r²SCAN", "program": "our DFT code", "energy_above_hull_meV_per_atom": 0, "magnetic_order": "none"}, "notes_on_the_results": {"notes": ["The rest of the states lies in shells that aren't named, such as most elements' outer s, or in no orbital, as between the atoms. At the conduction-band bottom it is so large that the named shells are a poor description. Most metals' empty p shells aren't projected on, so their neighbours' counts and shares take in part of that weight."]}, "run_times": {"this_property": ["Our DFT code, r²SCAN single point with density of states (11 atoms, 150 k-points, 1,452-point k-mesh for the density of states): 34 s on 16 vCPUs (Intel Xeon)."]}}